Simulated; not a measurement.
{"formula": "RbCdSbI6", "space_group": "P312", "property": "Mössbauer parameters", "of": {"nucleus": "121Sb"}, "method": {"name": "r²SCAN+rVV10", "program": "dft", "known_error": "In our tests its isomer shifts missed 16 measured ones by 0.5 mm/s on average, and its quadrupole couplings missed 83 measured ones of various elements, three of them Sb's, by 10% in the median."}, "notes": ["The parameters are for atoms at rest. Velocities are for the γ ray of 37.13 keV. The coupling is eQVzz, for the ground level's tabulated quadrupole moment Q of −543 mb (Stone, IAEA, INDC(NDS)-0833, 2021).", "The isomer shift is against InSb, from the density at the nucleus by a straight line that is fitted to the measured shifts of 16 sites. In our tests that line put InSb itself at +0.47 mm/s, and not at zero. How well it ranks similar crystals hasn't been tested.", "Spin–orbit coupling is left out, which can move the gradients at and beside Sb and I. In our tests it moved some heavy elements' by next to nothing, and Bi's in Bi₂Se₃ by over half.", "The remaining notes are on the crystal's structure and ground state.", "The gap of a halide in r²SCAN+rVV10 is typically 25 to 35% too narrow, by our tests.", "With spin–orbit coupling a gap in r²SCAN+rVV10 is usually too narrow, so it needn't be nearer the real one than the gap without."], "structure": {"cell": {"a": 7.74, "c": 7.736}, "sites": [["Rb", "1a", 0, 0, 0], ["Cd", "1d", "1/3", "2/3", 0.5], ["Sb", "1f", "2/3", "1/3", 0.5], ["I", "6l", 0.0042, 0.3741, 0.2726]], "relaxed_in": "r²SCAN+rVV10", "starting_structure": "a calculated one from the Alexandria database"}, "values": {"sites": {"Sb": {"isomer_shift_mm_per_s": -8.61, "quadrupole_coupling_mm_per_s": 0.13, "Vzz_1e21_V_per_m2": -0.31, "asymmetry": 0, "Vzz_axis": "along c"}}}, "ground_state": {"method": "r²SCAN+rVV10", "program": "dft", "energy_above_hull_meV_per_atom": 52, "magnetic_order": "none"}, "notes_on_the_results": {"notes": ["By Löwdin's projections, Sb's valence shell holds 1.98 s and 2.39 p electrons, of which the p orbital along the axis of Vzz holds 0.80 electrons, and the two across it 0.80 each on average. These counts move charge from anions to cations, so they compare only between sites with like neighbours, and to about 0.03 electron. In our tests an imbalance of under 0.2 electron followed the gradient poorly. In a few test crystals an s electron was worth about −19 mm/s of shift, and a p electron +1."]}, "run_times": {"this_property": ["r²SCAN+rVV10 single point with electric field gradients (9 atoms, 5×5×5 k-mesh): 37 s on 4 vCPUs (Intel Xeon).", "r²SCAN+rVV10 single point (9 atoms, 5×5×5 k-mesh): 62 s on 4 vCPUs (Intel Xeon).", "Together these used 6.6 vCPU-minutes."]}}